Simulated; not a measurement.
{"formula": "Ti", "space_group": "R-3m", "property": "plasma frequency and Fermi velocity", "method": {"name": "r²SCAN", "program": "The DFT code and BoltzTraP2 26.3.1", "known_error": "In our tests on 28 metals, its plasma frequencies missed the measured ones by 13% in the median and were mostly too high, most of all in the magnets Fe and FeSn, at 1.7 and 2.6 times the measured."}, "notes": ["BoltzTraP2 interpolated the bands from 512 irreducible k-points. The sums over the Fermi surface are at 300 K, without spin–orbit coupling. The plasma frequency is Drude's, unscreened. All electrons are taken to have one mean free path λ, which isn't calculated. Correlations that make electrons heavier are left out."], "caution": "The crystal's structure or ground state is in some doubt; see the notes after the results.", "values": {"plasma_frequency_eV": 3.95, "rms_fermi_velocity_1e5_m_per_s": 3.18, "resistivity_times_mean_free_path_1e-16_ohm_m2": 10.5, "lowest_plasma_frequency_eV": 3.52, "highest_plasma_frequency_eV": 4.15, "resistivity_times_mean_free_path_along_best_axis_1e-16_ohm_m2": 9.79, "resistivity_times_mean_free_path_along_worst_axis_1e-16_ohm_m2": 12.3}, "measured": ["Measured on Ti (P63/mmc): plasma energy 2.52 eV (Drude fit by eye to infrared optical constants)."], "structure": {"cell": {"a": 2.927, "c": 21.057}, "sites": [["Ti", "3a", 0, 0, 0], ["Ti", "6c", 0, 0, 0.2229]], "relaxed_in": "r²SCAN", "starting_structure": "a calculated one from the Open Quantum Materials Database"}, "ground_state": {"method": "r²SCAN", "program": "dft", "energy_above_hull_meV_per_atom": 49, "magnetic_order": "none"}, "notes_on_the_results": {"notes": ["The plasma frequency is 4.15 eV in the ab plane and 3.52 along c, with a root mean square of 3.95. On their own k-mesh, these sums have 1.02 states per eV and atom at the Fermi level.", "The resistivity times λ is 9.79 × 10⁻¹⁶ Ω m² in the ab plane and 12.3 along c, with a harmonic mean of 10.5.", "The remaining notes are on the crystal's structure and ground state.", "The crystal lies 49 meV per atom above another structure of this formula, one from the Materials Project in space group P6/mmm."]}, "run_times": {"this_property": ["r²SCAN single point with band energies, 3 runs (3 atoms, 1,024 k-points): from 5 s (bands at 169 k-points) to 6 s (bands at 320 k-points) on 4 vCPUs (AMD EPYC), summing to 17 s.", "BoltzTraP2, band interpolation and Boltzmann transport, 2 runs (3 atoms, 6 bands): 3 s (169 irreducible k-points) and 5 s (512 irreducible k-points) on 4 vCPUs (AMD EPYC).", "Together these used 1.7 vCPU-minutes."]}}